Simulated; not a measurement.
{"formula": "BaNbO2(AsO4)", "space_group": "P2_1/c", "property": "large polarons", "method": {"name": "r²SCAN, by Fröhlich's model and Feynman's solution of it, from the band masses, the Born charges and the vibrations at Γ", "program": "dft", "known_error": "In our tests on six simple semiconductors and halides, the electrons' coupling lay within 20% of the value that follows from measurements in five (listed by Devreese, arXiv:cond-mat/0004497) and was half of it in CuCl (whose measured phonon we took from memory), and holes, edges of d or f bands and compounds of Pb, Bi or Po weren't tested."}, "notes": ["Spin–orbit coupling is left out. Where an edge is made of the levels of As, other than s levels, it can change that carrier's mass severalfold, and the other values change with the mass.", "Masses are in electron masses, at the polar phonons' energy from each band edge, and α is the Fröhlich coupling. The model leaves out short-range forces, which can trap a carrier whatever its α.", "Here k is in the reciprocal vectors of the cell that is given.", "The remaining notes are on the crystal's structure and ground state.", "In a wide-gap oxide of Ti, V, Nb, Ta, Mo or W, the gap in r²SCAN is typically 0 to 15% below the measured edge of absorption, by our tests."], "structure": {"cell": {"a": 5.97, "b": 10.432, "c": 9.033, "beta": 91.77}, "sites": [["Ba", "4e", 0.1283, 0.1959, 0.4267], ["Nb", "4e", 0.3489, 0.5955, 0.4095], ["As", "4e", 0.3388, 0.6046, 0.7884], ["O", "4e", 0.0851, 0.6491, 0.3356], ["O", "4e", 0.1224, 0.5677, 0.8898], ["O", "4e", 0.2574, 0.6592, 0.6167], ["O", "4e", 0.3299, 0.0749, 0.9665], ["O", "4e", 0.4881, 0.0352, 0.2756], ["O", "4e", 0.4924, 0.2205, 0.6357]], "relaxed_in": "r²SCAN", "starting_structure": "a guess, made by putting other elements into another crystal's structure, and relaxing or resizing it with learned potentials"}, "values": {"electron_frohlich_coupling": 10.5, "electron_polaron_binding_meV": null, "electron_polaron_mass_m_e": null, "hole_frohlich_coupling": 7.41, "hole_polaron_binding_meV": null, "hole_polaron_mass_m_e": null, "mean_longitudinal_polar_phonon_meV": 52}, "ground_state": {"method": "r²SCAN", "program": "dft", "energy_above_hull_meV_per_atom": 0, "magnetic_order": "none"}, "notes_on_the_results": {"notes": ["ε∞ is 3.35 and ε₀ is 11.7, and 1/ε∞ − 1/ε₀, as a mean over directions, is 0.212. The longitudinal polar modes that screen most lie between 17 and 112 meV. One mean stands for them only roughly.", "Electrons, at the zone-boundary point k = (0.5, 0, 0): the conductivity mass is 7.1, and α uses ⟨√m⟩² = 8.4. Summed over the polar modes, α is 10.45, and with a mean phonon of 52 meV the length √(ħ/2mω) is 2.9 Å. The polaron is bound by 758 meV, and its mass is 2100. With the band's anisotropy, the coupling is taken to add to the polaron's mass as α = 12.19 would in a round band. By direction and band, the masses run from about 3.6 to 16 or more, so one mass stands for them only roughly. The polaron's binding and mass count as no value, since so strongly coupled a carrier may well trap itself and hop, which a large polaron's model doesn't describe.", "Holes, at the zone-boundary point k = (0.5, 0.5, 0): the conductivity mass is 2.5, and α uses ⟨√m⟩² = 4.2, over 2 bands. Summed over the polar modes, α is 7.41, and with a mean phonon of 52 meV the length √(ħ/2mω) is 4.2 Å. The polaron is bound by 456 meV, and its mass is 190. With the band's anisotropy, the coupling is taken to add to the polaron's mass as α = 9.37 would in a round band. The bands' mixing, which is left out, would make the polaron heavier. By direction and band, the masses run from about 0.90 to 82 or more, so one mass stands for them only roughly. The polaron's binding and mass count as no value, since so strongly coupled a carrier may well trap itself and hop, which a large polaron's model doesn't describe. Another valley at Γ, 0.09 eV further from the gap, is left out."]}, "run_times": {"this_property": ["r²SCAN DFPT Γ-point phonons, permittivity and Born charges with their ground state (36 atoms, 24 k-points, further k-points of its own for the field's response): 3.1 min on 16 vCPUs (Intel Xeon).", "r²SCAN single point with band energies, 5 runs (36 atoms, 24 k-points): from 16 s (bands at 5 k-points) to 59 s (bands at 105 k-points) on 16 vCPUs (Intel Xeon), summing to 2.9 min.", "Together these used 97 vCPU-minutes."]}}